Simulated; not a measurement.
{"formula": "RhCuZn2", "space_group": "I4/mmm", "property": "Bader charges", "method": {"name": "r²SCAN, with Bader's analysis of the density", "program": "our DFT code", "known_error": "In our tests on over 100 crystals, our DFT code's and VASP's mean charges of an element differed by 0.01 e in the median, and by about 0.3 e at most, in perchlorates, where our DFT code's match a calculation with all the electrons."}, "notes": ["A Bader charge is not an oxidation state: in a salt it's usually smaller, and in an alloy it also counts how the atoms share the space.", "Our own script averages the atoms' charges, and gives any maximum of the density on a bond between two like atoms of a non-metal or metalloid to those atoms.", "Electrons between the atoms, as in an electride, count as an atom's unless the density has a maximum there."], "structure": {"cell": {"a": 3.907, "c": 6.768}, "sites": [["Rh", "2a", 0, 0, 0], ["Cu", "2b", 0, 0, 0.5], ["Zn", "4d", 0, 0.5, 0.25]], "relaxed_in": "r²SCAN", "starting_structure": "a calculated one from the Open Quantum Materials Database"}, "values": {"mean_charges_e": {"Rh": -0.68, "Cu": 0.01, "Zn": 0.33}, "mean_basin_volumes_Å3": {"Rh": 17.0, "Cu": 12.0, "Zn": 11.3}}, "ground_state": {"method": "r²SCAN", "program": "our DFT code", "energy_above_hull_meV_per_atom": 38, "magnetic_order": "none"}, "notes_on_the_results": {"notes": ["The remaining notes are on the crystal's structure and ground state.", "The crystal lies 38 meV per atom above another structure of this formula, one from OQMD in space group P4/mmm."]}, "run_times": {"this_property": ["Our DFT code, r²SCAN single point with Bader charges (4 atoms, 4,500 k-points): 19 s on 4 vCPUs (AMD EPYC)."]}}